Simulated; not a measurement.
{"formula": "Cd4TeSe3", "space_group": "R3m", "property": "band gap under pressure", "method": {"name": "r²SCAN+rVV10, from cells of slightly less and more volume with the shape and atoms relaxed, at 0 K", "program": "dft", "known_error": "In our tests of r²SCAN on nine mostly stiff crystals without moments, the gap's dE/d ln V was on average 1.0 eV from the measured one and its dE/dP 7 meV per GPa, though a soft crystal's error per GPa can be many times that."}, "notes": ["The remaining notes are on the crystal's structure and ground state.", "The ground state's two gaps alone don't show whether spin–orbit coupling has inverted the bands.", "With spin–orbit coupling a gap in r²SCAN+rVV10 is usually too narrow, unless the bands are inverted, so it needn't be nearer the real one than the gap without."], "caution": "Some of these results are doubtful; see the notes after them.", "values": {"gap_slope_with_pressure_meV_per_GPa": 27.7, "gap_slope_with_log_volume_eV": -1.4, "least_direct_gap_slope_with_log_volume_eV": -1.4, "hydrostatic_bulk_modulus_GPa": 50.5}, "structure": {"cell": {"a": 4.388, "c": 42.991}, "sites": [["Cd", "3a", 0, 0, 0], ["Cd", "3a", 0, 0, 0.2419], ["Cd", "3a", 0, 0, 0.4943], ["Cd", "3a", 0, 0, 0.747], ["Te", "3a", 0, 0, 0.3074], ["Se", "3a", 0, 0, 0.0612], ["Se", "3a", 0, 0, 0.5559], ["Se", "3a", 0, 0, 0.8085]], "relaxed_in": "r²SCAN+rVV10", "starting_structure": "a calculated one from the Alexandria database"}, "ground_state": {"method": "r²SCAN+rVV10", "program": "dft", "energy_above_hull_meV_per_atom": 14, "band_gap_eV": 0.48, "band_gap_with_spin_orbit_eV": 0.22, "magnetic_order": "none"}, "notes_on_the_results": {"notes": ["With 2% less and more volume (steps of 0.02 in ln V), and the shape and atoms relaxed, the pressure changes by +1.06 and −0.97 GPa, which is a bulk modulus of 50.5 GPa. Each 1% of volume changes a by 0.34% and c by 0.32%.", "The r²SCAN+rVV10 gap changes by +27 meV when squeezed and by −29 meV when stretched, so dE/d ln V is −1.40 eV and dE/dP is 27.7 meV per GPa.", "The gap stays direct, so the least direct gap has nearly the same slope.", "Spin–orbit coupling more than halves the gap in r²SCAN+rVV10, so these values, which leave it out, may be far off.", "The remaining notes are on the crystal's structure and ground state.", "Another structure of this formula, one from the Materials Project in space group Pmm2, lies 6 meV per atom below the crystal.", "In r²SCAN+rVV10, a gap as narrow as this crystal's is often half the real one, or less."]}, "run_times": {"this_property": ["r²SCAN+rVV10 relaxation in a fixed cell, 5 runs (8 atoms, 196 k-points): from 8 s (3 steps) to 16 s (4 steps) on 16 vCPUs (AMD EPYC), summing to 57 s.", "r²SCAN+rVV10 single point with band energies, 3 runs (8 atoms, 98 k-points, bands at 25 k-points): 16 to 18 s each on 4 vCPUs (AMD EPYC), summing to 50 s.", "Together these used 19 vCPU-minutes."]}}